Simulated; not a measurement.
{"formula": "TbHP4O12", "space_group": "P2_1/c", "property": "a calculation that gave no result", "of": {"calculation": "Bader's analysis"}, "method": {"name": "Bader's analysis, for the crystal as relaxed in r²SCAN", "program": "our DFT code"}, "notes": ["The remaining notes are on the crystal's structure and ground state.", "Tb is calculated as trivalent, with its 4f electrons held in the core, so their moment and levels are left out. Its PAW file is pslibrary's, regenerated with an added f projector that was set by agreement with VASP.", "Tb's filled 4f level can really lie above the anions' bands, and narrow the gap greatly.", "The gap in r²SCAN is usually too narrow, unless a real 4f level lies inside it."], "structure": {"cell": {"a": 13.694, "b": 7.142, "c": 9.68, "beta": 101.39}, "sites": [["Tb", "4e", 0.23, 0.0577, 0.0601], ["H", "4e", 0.2898, 0.6378, 0.9461], ["P", "4e", 0.0941, 0.1022, 0.7121], ["P", "4e", 0.1122, 0.7128, 0.7949], ["P", "4e", 0.3995, 0.15, 0.8106], ["P", "4e", 0.4011, 0.6788, 0.1267], ["O", "4e", 0.0149, 0.6755, 0.8572], ["O", "4e", 0.0813, 0.619, 0.1876], ["O", "4e", 0.1156, 0.1414, 0.8664], ["O", "4e", 0.1347, 0.5497, 0.7106], ["O", "4e", 0.1628, 0.1697, 0.6225], ["O", "4e", 0.1912, 0.7269, 0.4174], ["O", "4e", 0.3342, 0.6846, 0.675], ["O", "4e", 0.3385, 0.0782, 0.9092], ["O", "4e", 0.3544, 0.5753, 0.9897], ["O", "4e", 0.3591, 0.2124, 0.2002], ["O", "4e", 0.4444, 0.5261, 0.2388], ["O", "4e", 0.4992, 0.729, 0.5948]], "relaxed_in": "r²SCAN", "starting_structure": "a measured one from the Crystallography Open Database"}, "ground_state": {"method": "r²SCAN", "program": "our DFT code", "energy_above_hull_meV_per_atom": 0, "magnetic_order_without_4f_moments": "none"}, "notes_on_the_results": {"notes": ["Our DFT code has no result, since this run didn't finish."]}, "run_times": {"this_calculation": ["Our DFT code, r²SCAN single point with Bader charges, stopped by an error, 3 runs (72 atoms, 50 k-points): 4.8 to 11 min each on 16 vCPUs (AMD EPYC), summing to 21 min."]}}